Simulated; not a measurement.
{"formula": "CoP", "space_group": "Pnma", "property": "formation and cohesive energy", "units": {"formation energy": "eV per atom", "cohesive energy": "eV per atom"}, "notes": ["The measured volume is a single paper's, mostly at room temperature, and other papers' can differ from it by 1 or 2%.", "These energies are for 0 K, without zero-point motion, and without spin–orbit coupling unless their method names it.", "The starting structure is a measured one from the Crystallography Open Database, with 8 atoms in the primitive cell.", "Each ground state has the lowest of a few collinear magnetic orders, which needn't be the real crystal's.", "A method without structure_from relaxed the crystal itself. Its time sums all of its runs on this crystal, with any search of magnetic orders. A method with structure_from starts from that ground state, whose runs its time leaves out, and so does one with relaxed_again_from, which then relaxes the crystal by its own method. Runs on elements and free atoms, which many crystals share, are mostly left out too. Machines differ, so like runs' times can differ severalfold. K-points are counted before symmetry."], "calculated": {"the local density approximation": [{"method": "LDA", "program": "our DFT code", "notes": ["Its PAW files were made for PBE, and in tests two programs' LDA formation energies typically differed by 0.01 eV per atom, and by 0.02 in oxides."], "values": {"formation energy": -0.778}, "volume_above_measured_percent": -7.2, "magnetic_order": "none", "vCPU_hours": 0.19, "longest_run": "Our DFT code, LDA single point with band energies (8 atoms, 480 k-points, bands at 415 k-points): 19 s on 4 vCPUs (Intel Xeon)"}], "GGAs": [{"method": "AM05", "program": "VASP 6.6.1", "values": {"formation energy": -0.736}, "volume_above_measured_percent": -6.0, "magnetic_order": "none"}, {"method": "BLYP", "program": "our DFT code", "values": {"formation energy": -0.388}, "volume_above_measured_percent": 5.3, "magnetic_order": "none", "vCPU_hours": 0.23, "longest_run": "Our DFT code, BLYP single point with band energies (8 atoms, 450 k-points, bands at 360 k-points): 18 s on 4 vCPUs (Intel Xeon)"}, {"method": "PBE", "program": "our DFT code", "values": {"formation energy": -0.6}, "volume_above_measured_percent": -1.6, "magnetic_order": "none", "vCPU_hours": 0.21, "longest_run": "Our DFT code, PBE single point with band energies (8 atoms, 480 k-points, bands at 386 k-points): 15 s on 4 vCPUs (Intel Xeon)"}, {"method": "PBEsol", "program": "our DFT code", "values": {"formation energy": -0.72}, "volume_above_measured_percent": -5.1, "magnetic_order": "none", "vCPU_hours": 0.23, "longest_run": "Our DFT code, PBEsol single point (8 atoms, 400 k-points, spin-polarised, light settings): 16 s on 4 vCPUs (Intel Xeon)"}, {"method": "revPBE", "program": "our DFT code", "values": {"formation energy": -0.54}, "volume_above_measured_percent": -0.2, "magnetic_order": "none", "vCPU_hours": 0.21, "longest_run": "Our DFT code, revPBE relaxation (8 atoms, 400 k-points, 7 steps): 23 s on 4 vCPUs (Intel Xeon)"}, {"method": "RPBE", "program": "our DFT code", "values": {"formation energy": -0.517}, "volume_above_measured_percent": 0.3, "magnetic_order": "none", "vCPU_hours": 0.21, "longest_run": "Our DFT code, RPBE relaxation (8 atoms, 400 k-points, 7 steps): 23 s on 4 vCPUs (Intel Xeon)"}], "GGAs with dispersion forces": [{"method": "BEEF-vdW", "program": "VASP 6.6.1", "values": {"formation energy": -0.503}, "volume_above_measured_percent": -1.0, "magnetic_order": "none"}, {"method": "optB86b-vdW", "program": "VASP 6.6.1", "values": {"formation energy": -0.616}, "volume_above_measured_percent": -2.5, "magnetic_order": "none"}, {"method": "optB88-vdW", "program": "VASP 6.6.1", "values": {"formation energy": -0.55}, "volume_above_measured_percent": -0.1, "magnetic_order": "none"}, {"method": "PBE+D3", "program": "our DFT code", "values": {"formation energy": -0.714}, "volume_above_measured_percent": -5.0, "magnetic_order": "none", "vCPU_hours": 0.24, "longest_run": "Our DFT code, PBE+D3 relaxation (8 atoms, 400 k-points, 6 steps): 20 s on 4 vCPUs (Intel Xeon)"}, {"method": "rev-vdW-DF2", "program": "VASP 6.6.1", "values": {"formation energy": -0.617}, "volume_above_measured_percent": -2.3, "magnetic_order": "none"}, {"method": "revPBE+D3", "program": "our DFT code", "values": {"formation energy": -0.775}, "volume_above_measured_percent": -7.0, "magnetic_order": "none", "vCPU_hours": 0.27, "longest_run": "Our DFT code, revPBE+D3 relaxation (8 atoms, 400 k-points, 6 steps): 22 s on 4 vCPUs (Intel Xeon)"}, {"method": "rVV10", "program": "VASP 6.6.1", "values": {"formation energy": -0.476}, "volume_above_measured_percent": 1.4, "magnetic_order": "none"}, {"method": "vdW-DF-cx", "program": "VASP 6.6.1", "values": {"formation energy": -0.661}, "volume_above_measured_percent": -3.9, "magnetic_order": "none"}, {"method": "vdW-DF2", "program": "VASP 6.6.1", "values": {"formation energy": -0.303}, "volume_above_measured_percent": 9.9, "magnetic_order": "ferromagnetic, undecided"}, {"method": "vdW-DF3-opt2", "program": "VASP 6.6.1", "values": {"formation energy": -0.627}, "volume_above_measured_percent": -2.6, "magnetic_order": "none"}], "meta-GGAs": [{"method": "LAK", "program": "VASP 6.6.1", "values": {"formation energy": -0.243}, "volume_above_measured_percent": 0.1, "magnetic_order": "ferromagnetic, undecided", "notes_on_the_results": {"notes": ["Its formation energy is from ferromagnetic fcc Co (space group Fm-3m; LAK puts this form 66 meV per atom lower than hcp Co) and black P (space group Cmce; measured enthalpies usually start from red P or else from white P, which lies higher)."]}}, {"method": "MS2", "program": "VASP 6.6.1", "notes": ["In our tests on magnetic metals, MS2's runs in VASP on one structure settled in states up to 0.17 eV per atom apart."], "values": {"formation energy": -0.451}, "volume_above_measured_percent": -3.0, "magnetic_order": "ferromagnetic", "notes_on_the_results": {"notes": ["Its formation energy is from ferromagnetic fcc Co (space group Fm-3m, not its usual form) and black P (space group Cmce; measured enthalpies usually start from red P or else from white P, which lies higher)."]}}, {"method": "OFR2", "program": "VASP 6.6.1", "notes": ["In our tests this functional took one or more elements, which it isn't run on, to energies that seem too low by over 0.1 eV per atom. A compound could do the same."], "values": {"formation energy": -0.593}, "volume_above_measured_percent": -3.6, "magnetic_order": "none"}, {"method": "revTPSS", "program": "VASP 6.6.1", "notes": ["In our tests this functional took one or more elements, which it isn't run on, to energies that seem too low by over 0.1 eV per atom. A compound could do the same."], "values": {"formation energy": -0.628}, "volume_above_measured_percent": -5.5, "magnetic_order": "none"}, {"method": "r²SCAN", "program": "our DFT code", "values": {"formation energy": -0.505, "cohesive energy": 4.56}, "volume_above_measured_percent": -3.0, "magnetic_order": "ferromagnetic", "vCPU_hours": 1.1, "H100_GPU_hours": 0.0032, "longest_run": "Our DFT code, r²SCAN single point (8 atoms, 360 k-points, spin-polarised, light settings): 1.7 min on 4 vCPUs (Intel Xeon Platinum 8488C)", "notes_on_the_results": {"notes": ["Its formation energy is from ferromagnetic fcc Co (space group Fm-3m, lower in r²SCAN than its usual form) and black P (space group Cmce; measured enthalpies usually start from red P or else from white P, which lies higher)."]}}, {"method": "r²SCAN", "program": "VASP 6.6.1", "values": {"formation energy": -0.499, "cohesive energy": 4.55}, "volume_above_measured_percent": -3.1, "magnetic_order": "ferromagnetic", "notes_on_the_results": {"notes": ["Its formation energy is from ferromagnetic fcc Co (space group Fm-3m, lower in r²SCAN than its usual form) and black P (space group Cmce; measured enthalpies usually start from red P or else from white P, which lies higher)."]}}, {"method": "r²SCAN+D3", "program": "our DFT code", "values": {"formation energy": -0.565}, "volume_above_measured_percent": -4.7, "magnetic_order": "ferromagnetic", "vCPU_hours": 1.5, "longest_run": "Our DFT code, r²SCAN+D3 single point (8 atoms, 360 k-points, spin-polarised, light settings): 66 s on 4 vCPUs (Intel Xeon)", "notes_on_the_results": {"notes": ["Its formation energy is from ferromagnetic fcc Co (space group Fm-3m; r²SCAN+D3 puts this form 24 meV per atom lower than hcp Co) and black P (space group Cmce; measured enthalpies usually start from red P or else from white P, which lies higher)."]}}, {"method": "r²SCAN+D4", "program": "our DFT code", "values": {"formation energy": -0.545}, "volume_above_measured_percent": -4.0, "magnetic_order": "ferromagnetic", "vCPU_hours": 1.7, "longest_run": "Our DFT code, r²SCAN+D4 single point (8 atoms, 360 k-points, spin-polarised, light settings): 87 s on 4 vCPUs (Intel Xeon)", "notes_on_the_results": {"notes": ["Its formation energy is from ferromagnetic fcc Co (space group Fm-3m; r²SCAN+D4 puts this form 26 meV per atom lower than hcp Co) and black P (space group Cmce; measured enthalpies usually start from red P or else from white P, which lies higher)."]}}, {"method": "r²SCAN+rVV10", "program": "our DFT code", "values": {"formation energy": -0.53, "cohesive energy": 4.8}, "volume_above_measured_percent": -3.7, "magnetic_order": "ferromagnetic", "vCPU_hours": 1.6, "longest_run": "Our DFT code, r²SCAN+rVV10 single point (8 atoms, 360 k-points, spin-polarised, light settings): 94 s on 4 vCPUs (Intel Xeon)", "notes_on_the_results": {"notes": ["Its formation energy is from ferromagnetic fcc Co (space group Fm-3m, lower in r²SCAN+rVV10 than its usual form) and black P (space group Cmce; measured enthalpies usually start from red P or else from white P, which lies higher)."]}}], "hybrid functionals": [{"method": "B3LYP", "program": "our DFT code", "values": {"formation energy": -0.241}, "volume_above_measured_percent": 0.8, "magnetic_order": "ferromagnetic, undecided", "vCPU_hours": 25, "H100_GPU_hours": 0.0032, "longest_run": "Our DFT code, B3LYP relaxation (16 atoms, 80 k-points, spin-polarised, 7 steps): 34 min on 16 vCPUs (AMD EPYC)", "notes_on_the_results": {"notes": ["Its formation energy is from ferromagnetic fcc Co (space group Fm-3m; B3LYP puts this form 191 meV per atom lower than hcp Co) and black P (space group Cmce; measured enthalpies usually start from red P or else from white P, which lies higher)."]}}, {"method": "HSE06", "program": "our DFT code", "values": {"formation energy": -0.36}, "volume_above_measured_percent": -4.8, "magnetic_order": "ferromagnetic", "vCPU_hours": 10, "H100_GPU_hours": 0.0032, "longest_run": "Our DFT code, HSE06 single point (16 atoms, 80 k-points, spin-polarised): 12 min on 16 vCPUs (AMD EPYC)", "notes_on_the_results": {"notes": ["Its formation energy is from ferromagnetic fcc Co (space group Fm-3m; HSE06 puts this form 146 meV per atom lower than hcp Co) and black P (space group Cmce; measured enthalpies usually start from red P or else from white P, which lies higher)."]}}, {"method": "HSE06+D3", "program": "our DFT code", "values": {"formation energy": -0.512}, "volume_above_measured_percent": -8.7, "magnetic_order": "ferromagnetic", "vCPU_hours": 9.2, "longest_run": "Our DFT code, HSE06+D3 single point (16 atoms, 80 k-points, spin-polarised): 10 min on 16 vCPUs (AMD EPYC)", "notes_on_the_results": {"notes": ["Its formation energy is from ferromagnetic fcc Co (space group Fm-3m; HSE06+D3 puts this form 180 meV per atom lower than hcp Co) and black P (space group Cmce; measured enthalpies usually start from red P or else from white P, which lies higher)."]}}, {"method": "HSEsol", "program": "our DFT code", "values": {"formation energy": -0.478}, "volume_above_measured_percent": -7.2, "magnetic_order": "ferromagnetic", "vCPU_hours": 15, "H100_GPU_hours": 0.0032, "longest_run": "Our DFT code, HSEsol single point (16 atoms, 80 k-points, spin-polarised): 22 min on 16 vCPUs (AMD EPYC)", "notes_on_the_results": {"notes": ["Its formation energy is from ferromagnetic fcc Co (space group Fm-3m; HSEsol puts this form 172 meV per atom lower than hcp Co) and black P (space group Cmce; measured enthalpies usually start from red P or else from white P, which lies higher)."]}}, {"method": "PBE0", "program": "our DFT code", "values": {"formation energy": -0.36}, "volume_above_measured_percent": -5.2, "magnetic_order": "ferromagnetic, undecided", "vCPU_hours": 29, "H100_GPU_hours": 0.0032, "longest_run": "Our DFT code, PBE0 relaxation (16 atoms, 80 k-points, spin-polarised, 6 steps): 31 min on 16 vCPUs (AMD EPYC)", "notes_on_the_results": {"notes": ["Its formation energy is from ferromagnetic fcc Co (space group Fm-3m; PBE0 puts this form 130 meV per atom lower than hcp Co) and black P (space group Cmce; measured enthalpies usually start from red P or else from white P, which lies higher)."]}}, {"method": "r²SCAN0", "program": "our DFT code", "values": {"formation energy": -0.24}, "volume_above_measured_percent": -1.5, "magnetic_order": "antiferromagnetic", "vCPU_hours": 31, "H100_GPU_hours": 0.0032, "longest_run": "Our DFT code, r²SCAN0 relaxation (16 atoms, 80 k-points, spin-polarised, 9 steps): 62 min on 16 vCPUs (Intel Xeon)", "notes_on_the_results": {"notes": ["Its formation energy is from hcp Co (space group P6_3/mmc, antiferromagnetic in the lowest state that our search found in r²SCAN0, unlike the real metal) and black P (space group Cmce; measured enthalpies usually start from red P or else from white P, which lies higher)."]}}, {"method": "r²SCANh", "program": "our DFT code", "values": {"formation energy": -0.403}, "volume_above_measured_percent": -4.4, "magnetic_order": "ferromagnetic, undecided", "vCPU_hours": 17, "H100_GPU_hours": 0.0032, "longest_run": "Our DFT code, r²SCANh relaxation (16 atoms, 80 k-points, spin-polarised, 6 steps): 28 min on 16 vCPUs (Intel Xeon)", "notes_on_the_results": {"notes": ["Its formation energy is from ferromagnetic fcc Co (space group Fm-3m; r²SCANh puts this form 136 meV per atom lower than hcp Co) and black P (space group Cmce; measured enthalpies usually start from red P or else from white P, which lies higher)."]}}]}, "without_a_value": [{"methods": ["PBE+U in our DFT code"], "why": "It ran, and gave no value of this that we count."}, {"methods": ["SCAN in VASP"], "why": "Our set-up doesn't run it."}], "notes_on_the_results": {"notes_on_several_methods": [{"methods": ["LDA", "AM05", "BLYP", "PBE", "PBEsol", "revPBE", "RPBE", "BEEF-vdW", "optB86b-vdW", "optB88-vdW", "PBE+D3", "rev-vdW-DF2", "revPBE+D3", "rVV10", "vdW-DF-cx", "vdW-DF2", "vdW-DF3-opt2", "OFR2", "revTPSS"], "note": "Its formation energy is from ferromagnetic hcp Co (space group P6_3/mmc) and black P (space group Cmce; measured enthalpies usually start from red P or else from white P, which lies higher)."}]}}